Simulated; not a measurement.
{"property": "binding of a point defect to a dislocation", "host": "Si", "host_structure": "diamond-cubic", "dislocation": "30° Shockley partial", "burgers_vector": "1/6⟨112⟩, 2.22 Å long", "line": "⟨110⟩", "glide_plane": "{111}", "form": "glide set, with its core atoms paired along the line", "defect": "Ni in place of Si", "series": ["Substitutes for Si, and its vacancy, at the 30° Shockley partial in Si, by defect", "Ni in place of Si at the dislocations of Si, by dislocation", "Substitutional Ni at the 30° Shockley partial in diamond-cubic elements, by host"], "definition": "The defect's energy in the perfect crystal less that at its best place found at the core, each over the same cell without it, so that a positive value means attraction. The defect is defined by the atoms added and removed, and may take any shape. The main value has the Fermi level at the middle of each method's own gap, and on each side the charge that HSE06 makes stable there, among those found. The cores' own bands keep their filling.", "cell": "A periodic cell of 576 atoms, 15.4 Å long along the line, has two straight dislocations of opposite sign, joined by a ribbon of intrinsic stacking fault. Each lies 18 Å from the nearest other, and the cell was strained to cancel its mean stress, except along the line. One dislocation takes the defect.", "method": "Plane-wave PAW DFT in our DFT code, at 0 K, with no vibrations or spin–orbit coupling. Every run has a cutoff of 330 eV (the middle of its fade, and below the program's default for many elements) and Gaussian smearing of 0.01 eV. r²SCAN relaxed the structures, at its own lattice. The values in HSE06 and a dielectric-dependent r²SCAN hybrid (8.5% exact exchange, which is 1/ε∞ in r²SCAN) are single points on those. Each supercell's energy follows our DFT code's search for lower electronic states, magnetic ones included. The reference is a perfect supercell of 576 atoms with the same length along the line. Forces are under 0.02 eV/Å, at the k-point (¼, ¼, ¼). Charged cells have Kumagai and Oba's correction, with r²SCAN's static permittivity (a mean of 11.7), and the two cells are aligned by the potential at the atoms farthest from the cores. A charge counts only where our own test finds its carriers bound to the defect, and not spread through the cell or along a core. A carrier that only a hybrid's own relaxation would trap is missed.", "search": "At the core the learned potential PET-OMat made 79 relaxations, from unlike sites and from random leaps. At each charge of the main search another learned potential relaxed 59 starts. DFT relaxed 16 structures: the lowest of those and some sites picked for their strain or bonding, and at other charges its own lowest and some with a bond opened. The perfect crystal was searched likewise, with 11 in DFT.", "known_errors": "This kind of calculation missed its small check against measurements. In Si, r²SCAN binds neutral O 44% and neutral B 90% more strongly than measured, and neutral Au 53% more weakly, though measurements average over sites. A weaker check of sites, mostly against images of nitride alloys, passed with 9 of 10: in eight cases in GaN, AlN and diamond (four from one experiment) r²SCAN puts the solute on the observed side of the core, as its size alone would, and in GaN it picks the dislocation that gathers more Al, but not the one that gathers more Mg. Binding energies in other hosts, and the charge levels, are unchecked. In 15 repeats, a cell with 1.8 times the atoms changed r²SCAN's binding by 0.025 eV (3%) on average, and by up to 0.08 eV (20%) for a charged dopant in GaAs. In 5, a longer line changed it by 0.016 eV (1%) on average. In 29 random cases, two searches from different seeds, one twice as wide and neither with exchanges of atoms, gave main values within 0.05 eV in 25. For a vacancy and an interstitial in SiC they differed by 0.6 and 0.7 eV (19 and 66%). In 6 cases the energy at some charge differed by over 0.1 eV, so the other charges and the levels are less sure. On 67 bindings in 14 semiconductors, r²SCAN in VASP differed by 0.024 eV (2%) on average, and at most by 0.18 eV (43%), for Cu in InP. That leaves out five in which VASP ended in another spin state, and those in which it gave no value. In 58 tests of r²SCAN, PBEsol and RPBE on small cells, these settings gave forces within 0.5% of those at 600 eV with the default cores.", "charge": {"at_the_core": 0, "in_the_perfect_crystal": -1}, "binding_energy_eV": {"r²SCAN": 1.05, "HSE06": 1.18, "dielectric-dependent r²SCAN hybrid": 1.04}, "agreement": "All find attraction. They span 0.14 eV, or 13% of their mean size.", "by_charge": {"+2": {"r²SCAN at the core": "leaves holes in a band", "r²SCAN in the perfect crystal": "4 Si at 2.27 Å, 0.0 μB, and metastable, as freeing carriers to a band gains 0.09 eV"}, "+1": {"r²SCAN at the core": "not calculated", "r²SCAN in the perfect crystal": "4 Si at 2.26–2.27 Å, 1.0 μB"}, "0": {"r²SCAN at the core": "4 Si at 2.26–2.28 Å, 0.0 μB", "r²SCAN in the perfect crystal": "4 Si at 2.23–2.26 Å, 0.0 μB", "binding_eV": {"r²SCAN": 1.01, "HSE06": 1.18}}, "−1": {"r²SCAN at the core": "4 Si at 2.25–2.26 Å, 1.0 μB", "r²SCAN in the perfect crystal": "4 Si at 2.25 Å, 3.0 μB", "binding_eV": {"r²SCAN": 1.04, "HSE06": 1.15}}, "−2": {"r²SCAN at the core": "4 Si at 2.22–2.23 Å, 0.0 μB", "r²SCAN in the perfect crystal": "4 Si at 2.22–2.23 Å, 2.0 μB, and metastable, as freeing carriers to a band gains 0.14 eV"}}, "charge_levels": {"about": "Transitions between the charges that count, in eV above the perfect crystal's valence edge, so with no shallow, hydrogen-like ones. HSE06 has only the charges that r²SCAN makes stable in or near its gap, at the core or in the crystal. The core's are given only within the window in which the clean core stays neutral, as judged by the clean array's bands and by opening a bond to trap two carriers.", "r²SCAN": {"crystal's_gap": 0.77, "in_the_perfect_crystal": {"+1/0": 0.09, "0/−1": 0.42}, "window": [0.14, 0.73], "at_the_core": {"0/−1": 0.4}, "binding_eV_with_the_Fermi_level_at_the_window's_ends": [1.01, 1.06]}, "HSE06": {"crystal's_gap": 1.15, "in_the_perfect_crystal": {"+1/0": 0.12, "0/−1": 0.57, "−1/−2": 1.09}, "window": [0.16, 1.11], "at_the_core": {"0/−1": 0.6, "−1/−2": 0.95}, "binding_eV_with_the_Fermi_level_at_the_window's_ends": [1.18, 1.3]}}, "by_place": {"about": "r²SCAN's binding at each unlike place that it relaxed, with the charge 0 there and in the perfect crystal.", "columns": ["x from the core's middle (Å)", "y", "the clean site's volume (% over the crystal's)", "nearest atoms", "binding (eV)"], "rows": [[1.9, -0.2, 8.2, "4 Si at 2.26–2.28 Å", 1.01], [0.3, 0.7, 1.9, "4 Si at 2.23–2.35 Å", 0.98], [-0.2, 0.7, 1.1, "4 Si at 2.23–2.34 Å", 0.97], [-1.8, -0.2, 8.3, "4 Si at 2.26–2.28 Å", 0.96], [-1.1, 3.6, -5.0, "4 Si at 2.21–2.24 Å", 0.69], [-9.5, -8.9, 0.1, "4 Si at 2.25–2.26 Å, with 2 μB, for 0 in the crystal", -0.01, "between the dislocations"]]}, "structures_in_r²SCAN": {"about": "Of the main states. Atoms are given in Å from the guest, with z along the line, and at the core y normal to {111}. The crystal's nearest neighbours are 2.36 Å apart. A Löwdin charge depends on its basis, and suits only a comparison of the two places.", "clean_core": {"period_ang": 7.7, "in_7.70_ang_of_line": {"rings_of_3_4_5_or_7_atoms": {"5": 3}, "atoms_without_their_four_usual_neighbours": {}}, "shortest_and_longest_bonds_ang": {"Si–Si": [2.31, 2.46]}, "least_and_greatest_bond_angle_deg": [90, 126]}, "at_the_core": {"ang_from_the_core's_middle": 2.0, "side": "level with its middle", "clean_site's_Voronoi_volume_percent_over_the_crystal's": 8.2, "clean_site's_neighbours": {"Si": 4}, "electron's_potential_energy_at_the_clean_site_over_the_far_atoms'_eV": -0.14, "nearest_atoms": "4 Si at 2.26–2.28 Å", "ang_off_its_site": 0.08, "host_atoms_that_moved_over_0.3_bonds": 0, "Lowdin_charge_e": 0.49, "moment_added_to_the_cell_muB": 0.0, "atoms": ["Ni 0.00 0.00 0.00", "Si -0.13 -2.15 -0.69", "Si 1.09 0.61 -1.89", "Si -1.70 1.03 1.11", "Si 1.11 0.88 1.78", "Si 0.93 -2.99 1.31", "Si 3.33 0.04 1.64", "Si 0.17 0.05 3.77", "Si -1.87 3.26 0.37", "Si 1.32 3.06 -1.80", "Si -3.81 0.06 0.62", "Si -2.43 -2.97 -0.95", "Si 3.35 -0.02 -2.13", "Si -0.16 -2.27 3.29", "Si 0.21 -0.03 -4.00", "Si 1.37 3.22 2.02", "Si 0.32 4.03 0.12", "Si -1.87 1.07 3.54", "Si 0.95 -3.15 -2.51", "Si 3.21 -2.33 1.45"]}, "in_the_perfect_crystal": {"nearest_atoms": "4 Si at 2.25 Å", "ang_off_its_site": 0.0, "host_atoms_that_moved_over_0.3_bonds": 0, "Lowdin_charge_e": 0.61, "moment_added_to_the_cell_muB": 3.0, "guest's_Hirshfeld_moment_muB": 1.0, "charge_correction_eV": 0.07, "atoms": ["Ni 0.00 0.00 0.00", "Si 0.00 2.25 0.00", "Si 1.06 -0.75 -1.84", "Si 1.06 -0.75 1.84", "Si -2.12 -0.75 0.00", "Si -1.10 3.12 -1.90", "Si 3.30 -0.01 -1.92", "Si -3.31 -0.01 -1.90", "Si 3.30 -0.01 1.92", "Si -1.10 3.13 1.90", "Si -3.31 -0.01 1.90", "Si 2.19 3.13 0.00", "Si 1.11 -3.11 -1.92", "Si 1.11 -3.11 1.92", "Si 0.01 -0.01 3.82", "Si -2.22 -3.11 0.00", "Si 0.01 -0.01 -3.82"]}}, "run_times": ["r²SCAN relaxation of the host alone in the dipole's cell, with a search for lower electronic states, in our DFT code (576 atoms): 293 s on 32 vCPUs (AMD EPYC).", "a search of a defect's sites and shapes, with the learned potential PET-OMat, 2 runs (576 atoms): 108 to 304 s each on 16 vCPUs (AMD EPYC).", "r²SCAN relaxation of the defect in the dipole's cell, with a search for lower electronic states, in our DFT code, 16 runs (576 atoms): 44 to 82 s each on one H100.", "relaxations with a learned potential, and not DFT, 9 runs (576 atoms): 5 to 13 s each on one shared H100.", "HSE06 single point of the defect in the dipole's cell, with a search for lower electronic states, in our DFT code, 3 runs (576 atoms): 66 to 92 s each on one H100.", "HSE06 single point of the host alone in the dipole's cell, with a search for lower electronic states, in our DFT code (576 atoms): 46 s on one H100.", "r²SCAN relaxation of carriers that the clean core traps, in the dipole's cell, with a search for lower electronic states, in our DFT code, 2 runs (576 atoms): 335 to 360 s each on 32 vCPUs (AMD EPYC).", "dielectric-dependent r²SCAN hybrid single point of the defect in the dipole's cell, with a search for lower electronic states, in our DFT code (576 atoms): 79 s on one H100.", "dielectric-dependent r²SCAN hybrid single point of the host alone in the dipole's cell, with a search for lower electronic states, in our DFT code (576 atoms): 57 s on one H200.", "r²SCAN relaxation of the host alone in the perfect supercell, with a search for lower electronic states, in our DFT code (576 atoms): 321 s on 32 vCPUs (AMD EPYC).", "r²SCAN relaxation of the defect in the perfect supercell, with a search for lower electronic states, in our DFT code, 11 runs (576 atoms): 51 to 112 s each on one H100.", "HSE06 single point of the defect in the perfect supercell, with a search for lower electronic states, in our DFT code, 5 runs (576 atoms): 77 to 140 s each on one H100.", "HSE06 single point of the host alone in the perfect supercell, with a search for lower electronic states, in our DFT code (576 atoms): 47 s on one H100.", "dielectric-dependent r²SCAN hybrid single point of the defect in the perfect supercell, with a search for lower electronic states, in our DFT code (576 atoms): 77 s on one H100.", "dielectric-dependent r²SCAN hybrid single point of the host alone in the perfect supercell, with a search for lower electronic states, in our DFT code (576 atoms): 56 s on one H200."]}